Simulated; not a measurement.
{"formula": "Pt6CuSn", "space_group": "Fm-3m", "property": "optical response and colour of a metal", "method": {"name": "r²SCAN", "program": "dft", "known_error": "In our tests on 21 metals, its reflectance near 633 nm missed the measured one by 4 percentage points in the median, but by 19 to 28 in copper, TiN and AuAl₂, and in an earlier test by 38 in VN."}, "notes": ["The spectrum is that of independent particles, without local fields or spin–orbit coupling. The free electrons' damping isn't calculated, but taken as 0.1 eV. The transitions between bands are smeared by 0.1 eV, and their lifetimes, which would smooth peaks and dips, are left out.", "A reflectance is a flat surface's at normal incidence, and the colour is that of its mirror reflection in daylight. They and ε are means over polarisations. The film is free-standing and has that mean ε, and the sunlight is AM1.5G. The sphere is far smaller than the wavelength, and a value for a range is a mean over photon energy. The dip is the lowest clear local minimum from 390 to 750 nm, and its place is only rough.", "The lowest plasmon is taken as the first energy at which ε₁ rises through zero with an ε₂ under 2, or under 5 if that zero is sharp."], "values": {"unscreened_plasma_energy_of_free_electrons_eV": 4.29, "lowest_plasmon_eV": null, "interband_onset_eV": null, "reflectance_percent": {"450 nm": 61, "550 nm": 65, "633 nm": 65, "650 nm": 64}, "permittivity_at_633_nm": {"ε1": -5.6, "ε2": 33}, "dip_in_reflectance": {"wavelength_nm": 740, "reflectance_percent": 62}, "interband_ε2": {"0.5 eV": 49, "0.75 eV": 77, "1 eV": 64, "1.25 eV": 40, "1.5 eV": 32, "2 eV": 33, "3 eV": 13, "5 eV": 6.6}, "plasmonic_quality_−ε1/ε2_at_633_nm": 0.17, "colour_CIELAB": {"L*": 84, "a*": -1, "b*": 4, "C*": 4}, "sunlight_absorbed_by_an_opaque_piece_percent": 35, "daylight_through_a_10_nm_film_percent": 15, "absorption_of_a_small_sphere_in_water_um2_per_um3": {"400 to 700 nm": 13, "700 to 1350 nm": 3.7}, "mean_interband_ε2_from_800_to_2500_nm": 55}, "structure": {"cell": {"a": 7.9}, "sites": [["Pt", "24d", 0, 0.25, 0.25], ["Cu", "4a", 0, 0, 0], ["Sn", "4b", 0.5, 0.5, 0.5]], "relaxed_in": "r²SCAN", "starting_structure": "a calculated one, made by putting other elements into a structure from the Materials Project or the Crystallography Open Database and relaxing it with the learned potential PET-OMat"}, "ground_state": {"method": "r²SCAN", "program": "dft", "energy_above_hull_meV_per_atom": 30, "magnetic_order": "none"}, "notes_on_the_results": {"notes": ["The mean ε₁ first rises through zero at 0.53 eV, but with an ε₂ of 65 that is too damped to count as a plasmon. The mean ε has no plasmon up to 24 eV.", "Up to 8 eV, the mean ε₂ of the transitions between bands has local peaks of 80 at 0.8 eV and 6.5 at 7.0 eV. It is already over 1 at 0.3 eV, the lowest energy that is looked at, so no onset is given.", "The absorption of a small sphere of it in water has no strong, clear peak between 0.5 and 5 eV, but rises to 69 μm² per μm³ by 5 eV. The sphere's plasmon needs ε₁ near −3.5 and a small ε₂."]}, "run_times": {"this_property": ["r²SCAN single point with independent-particle optics (8 atoms, 8×8×8 k-mesh, 140 bands, k·p interpolation between the k-points): 53 s on 4 vCPUs (AMD EPYC)."]}}